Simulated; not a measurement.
{"formula": "SrB5O7F3", "space_group": "Cmc2_1", "property": "dielectric response", "method": {"name": "r²SCAN perturbation theory, at 0 K", "program": "dft", "known_error": "In our tests against measurements, in r²SCAN, electronic permittivities of main-group and closed-shell compounds were typically 4% too high (65 crystals), and static ones under 20 were 4% off (85, mostly measured at room temperature)."}, "notes": ["The indices and the reflectance, at normal incidence, hold well below the gap and above the vibrations, and the polarisability is by Clausius and Mossotti's relation. A single permittivity is a mean over directions, and the single index and the reflectance follow from the mean electronic permittivity. The principal indices are listed lowest first, and the birefringence is their spread.", "Tensors have x along a and y in the plane of a and b, and a Born tensor is that of the atom at its site's listed position, with a row for each direction of the field. An element's sites are numbered in the structure's order.", "The listed frequencies are harmonic, at Γ and transverse, with each degenerate set given once. Stability away from Γ wasn't calculated.", "The static permittivity is for a cell that keeps its shape, so it leaves out any part from a piezoelectric strain.", "The remaining notes are on the crystal's structure and ground state.", "The gap in r²SCAN is typically 20 to 30% too narrow, by our tests."], "caution": "The crystal's structure or ground state is in some doubt; see the notes after the results.", "values": {"static_permittivity": 4.81, "electronic_permittivity": 2.31, "ionic_permittivity": 2.49, "refractive_index": 1.52, "principal_refractive_indices": [1.462, 1.54, 1.56], "birefringence": 0.098, "reflectance_below_the_gap": 0.043, "electronic_polarisability_Å3_per_formula_unit": 12.8, "static_permittivity_tensor": [[5.22, 0, 0], [0, 4.3, 0], [0, 0, 4.89]], "electronic_permittivity_tensor": [[2.43, 0, 0], [0, 2.14, 0], [0, 0, 2.37]], "born_charges_e": [{"site": "Sr", "mean": 2.52, "tensor": [[2.68, 0, 0], [0, 2.37, 0.09], [0, -0.04, 2.52]]}, {"site": "B1", "mean": 2.39, "tensor": [[2.61, 0, 0], [0, 2.27, -0.22], [0, 0.15, 2.29]]}, {"site": "B2", "mean": 2.53, "tensor": [[2.5, -0.14, 0.35], [-0.09, 2.3, 0.09], [-0.04, -0.08, 2.79]]}, {"site": "B3", "mean": 2.09, "tensor": [[2.76, 0.19, -0.26], [0.05, 1.22, 0.6], [-0.39, 0.77, 2.28]]}, {"site": "O1", "mean": -1.65, "tensor": [[-2.22, 0, 0], [0, -1.26, -0.49], [0, -0.52, -1.45]]}, {"site": "O2", "mean": -1.53, "tensor": [[-2.36, -0.22, 0.08], [-0.26, -0.83, -0.03], [0.09, -0.13, -1.4]]}, {"site": "O3", "mean": -1.62, "tensor": [[-1.79, 0.19, -0.56], [0.19, -0.87, 0.37], [-0.52, 0.5, -2.19]]}, {"site": "O4", "mean": -1.56, "tensor": [[-1.64, 0.16, 0.28], [0.2, -1.0, -0.53], [0.4, -0.59, -2.03]]}, {"site": "F1", "mean": -1.04, "tensor": [[-0.67, 0, 0], [0, -1.65, 0.49], [0, 0.38, -0.8]]}, {"site": "F2", "mean": -1.03, "tensor": [[-0.68, -0.15, -0.07], [-0.09, -1.68, 0.01], [-0.02, 0.01, -0.72]]}], "infrared_active_frequencies_cm-1": [86, 92, 106, 110, 118, 135, 149, 151, 157, 169, 171, 179, 181, 215, 232, 281, 290, 306, 311, 315, 323, 334, 337, 390, 403, 416, 432, 471, 493, 499, 512, 538, 559, 566, 587, 588, 600, 613, 644, 670, 674, 678, 697, 703, 729, 784, 808, 811, 820, 842, 865, 876, 961, 963, 993, 998, 1019, 1023, 1057, 1068, 1074, 1078, 1185, 1221, 1227, 1343, 1387, 1409, 1448, 1451, 1459], "permittivity_that_each_adds": [0.03, 0.07, 0.0, 0.02, 0.03, 0.02, 0.01, 0.36, 0.0, 0.3, 0.04, 0.31, 0.04, 0.0, 0.0, 0.01, 0.0, 0.0, 0.0, 0.01, 0.01, 0.0, 0.0, 0.0, 0.0, 0.02, 0.0, 0.0, 0.0, 0.0, 0.01, 0.0, 0.03, 0.0, 0.01, 0.0, 0.0, 0.0, 0.0, 0.01, 0.04, 0.12, 0.0, 0.02, 0.03, 0.08, 0.01, 0.02, 0.0, 0.03, 0.01, 0.06, 0.0, 0.04, 0.03, 0.08, 0.06, 0.17, 0.05, 0.01, 0.04, 0.0, 0.0, 0.06, 0.0, 0.06, 0.08, 0.0, 0.0, 0.01, 0.0], "other_optical_frequencies_cm-1": [32, 114, 136, 185, 206, 242, 283, 319, 427, 453, 526, 559, 673, 729, 785, 796, 957, 1007, 1059, 1208, 1335, 1397], "highest_polar_longitudinal_frequency_cm-1": 1492}, "structure": {"cell": {"a": 10.018, "b": 8.666, "c": 8.096}, "sites": [["Sr", "4a", 0, 0.2417, 0], ["B", "4a", 0, 0.1744, 0.3833], ["B", "8b", 0.1349, 0.3559, 0.5792], ["B", "8b", 0.2339, 0.2338, 0.3262], ["O", "4a", 0, 0.3082, 0.5037], ["O", "8b", 0.1145, 0.1765, 0.2761], ["O", "8b", 0.1493, 0.2881, 0.7417], ["O", "8b", 0.243, 0.3136, 0.471], ["F", "4a", 0, 0.0384, 0.481], ["F", "8b", 0.1316, 0.4806, 0.0928]], "relaxed_in": "r²SCAN", "starting_structure": "a calculated one from the Open Quantum Materials Database"}, "ground_state": {"method": "r²SCAN", "program": "dft", "energy_above_hull_meV_per_atom": 0, "magnetic_order": "none"}, "notes_on_the_results": {"notes": ["Of the 2.49 that the ions add to the mean permittivity, 0.36 comes from the vibration at 151 cm⁻¹ (kinetic energy 65% Sr and 19% O), 0.31 from that at 179 cm⁻¹ (61% Sr and 23% O) and 0.30 from that at 169 cm⁻¹ (68% Sr and 19% O). The polar vibrations' mean frequency, weighted by what each adds and taken over inverse squares, is 226 cm⁻¹. That leaves out those under 106 cm⁻¹, which together add only 0.10.", "The lowest optical vibration's kinetic energy is 53% F and 38% O, and the highest one's 69% B and 30% O.", "The remaining notes are on the crystal's structure and ground state.", "The crystal's relaxation moved far from the starting structure."]}, "run_times": {"this_property": ["r²SCAN DFPT Γ-point phonons, permittivity and Born charges with their ground state (32 atoms, 32 k-points, further k-points of its own for the field's response): 86 s on 16 vCPUs (AMD EPYC)."]}}